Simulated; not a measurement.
{"formula": "VWCrRh9", "space_group": "R3m", "property": "relaxed structure and formation energy", "method": {"name": "r²SCAN", "program": "dft", "known_error": "On magnetic metals in our tests, it missed measured formation enthalpies by 0.08 eV per atom and volumes by 2% on average. Its competing phases and elements may have used any of our builds. Put on one zero, their energies agreed within 0.13 meV per atom in nine of ten, but about one magnetic run in fifty ended in another state."}, "notes": ["A learned potential took the relaxation's first steps, and DFT finished it. No distortion of lower symmetry was looked for, except any that an order of spins or orbitals brings, so the crystal may be unstable against one.", "The values with spin–orbit coupling rest on a further run, with no atom moved and the spins started along c. All the others leave it out.", "The hull is built from a list of measured and predicted phases of these elements, in the same method. Most of those were relaxed by a learned potential and then loosely by DFT, which in a few left the potential's cell as it was.", "In our tests the cohesive energies of 22 transition metals missed by 0.4 eV per atom on average, and a compound carries its elements' errors in proportion.", "The states at the Fermi level are averaged over about 0.1 eV.", "A label such as Rh1 counts that element's sites, in the structure's order.", "Our list of phases has no other structure of this formula, so none was compared.", "r²SCAN puts the magnetic metals Cr, Fe and Co too low in energy beside many of their compounds, so one that has been made can seem unstable, most of all where that element is among its competing phases. In our tests, the formation energies of CoSb, Co₂P, Zr₂Co, HfCo₂, FeGe, FeSi and Cr₃Si lay about 0.1 to 0.2 eV per atom above measured ones, but those of Pt's alloys with Cr or Fe (CrPt₃, FePt, FePt₃ and Fe₃Pt) lay about as far below.", "r²SCAN can give a metal moments that are too large, or that the real one lacks, and can choose the wrong order."], "structure": {"cell": {"a": 5.398, "c": 19.559}, "sites": [["V", "3a", 0, 0, 0], ["W", "3a", 0, 0, 0.2186], ["Cr", "3a", 0, 0, 0.7796], ["Rh", "9b", 0.1679, 0.8321, 0.109], ["Rh", "9b", 0.1662, 0.8338, 0.3311], ["Rh", "9b", 0.1678, 0.8322, 0.5552]], "relaxed_in": "r²SCAN", "before_relaxation": {"source": "a calculated one, made by putting other elements into a structure from the Materials Project or the Crystallography Open Database and relaxing it with the learned potential PET-OMat", "space_group": "R3m", "cell": {"a": 5.426, "c": 19.637}, "sites": [["V", "3a", 0, 0, 0], ["W", "3a", 0, 0, 0.2197], ["Cr", "3a", 0, 0, 0.7799], ["Rh", "9b", 0.167, 0.833, 0.1099], ["Rh", "9b", 0.1678, 0.8322, 0.3329], ["Rh", "9b", 0.1677, 0.8323, 0.5547]]}}, "values": {"formation_energy_eV_per_atom": -0.272, "energy_above_hull_meV_per_atom": 17, "cohesive_energy_eV_per_atom": 5.7, "band_gap_eV": 0.0, "states_at_fermi_level_per_eV_per_atom": 0.71, "unenhanced_sommerfeld_coefficient_mJ_per_K2_per_mol_of_atoms": 1.68, "density_g_per_cm3": 12.24, "volume_Å3_per_atom": 13.71, "magnetic_order": "ferrimagnetic", "kind_of_order_is_decided_in_this_method": true, "net_moment_μB_per_formula_unit": 1.68, "formation_energy_with_spin_orbit_eV_per_atom": -0.268, "band_gap_with_spin_orbit_eV": 0.0, "states_at_fermi_level_with_spin_orbit_per_eV_per_atom": 0.72, "dimensions_of_bonding": 3, "is_polar": true, "nearest_neighbours_Å": {"Cr–Rh": 2.63, "Rh–Rh": 2.65, "V–Rh": 2.65, "W–Rh": 2.66}, "neighbours": {"V": "12 Rh (3 at 2.65, 3 at 2.67 and 6 at 2.70 Å) [cuboctahedron]", "W": "12 Rh (3 at 2.66, 3 at 2.69 and 6 at 2.70 Å) [anticuboctahedron]", "Cr": "12 Rh (3 at 2.63, 6 at 2.70 and 3 at 2.74 Å) [anticuboctahedron]", "Rh1": "1 V at 2.65 Å, 1 W at 2.66 Å, 8 Rh at 2.67 to 2.72 Å and 2 Cr at 2.70 Å [anticuboctahedron]", "Rh2": "8 Rh at 2.65 to 2.71 Å, 1 W at 2.69 Å, 2 V at 2.70 Å and 1 Cr at 2.74 Å [cuboctahedron]", "Rh3": "1 Cr at 2.63 Å, 8 Rh at 2.65 to 2.72 Å, 1 V at 2.67 Å and 2 W at 2.70 Å [anticuboctahedron]"}, "shortest_distances_of_other_pairs_Å": {"W–Cr": 3.74, "V–Cr": 3.82, "V–W": 3.84}, "lowest_mixture_of_other_formulas": [{"formula": "VWRh6", "space_group": "P-6m2", "share_of_atoms": 0.667, "formation_energy_eV_per_atom": -0.356, "structure_is_from": "OQMD"}, {"formula": "CrRh3", "space_group": "Pm-3m", "share_of_atoms": 0.333, "formation_energy_eV_per_atom": -0.155, "structure_is_from": "the Materials Project"}], "energy_above_that_mixture_meV_per_atom": 17}, "notes_on_the_results": {"notes": ["The formation energy is relative to bcc V, bcc W, antiferromagnetic bcc Cr and fcc Rh."]}, "run_times": {"relaxation_and_ground_state": ["The learned potential PET-OMat, first guess at the structure, which DFT may not use (12 atoms): 8 s on 4 vCPUs (Intel Xeon).", "r²SCAN single point, 2 runs (12 atoms, spin-polarised): 63 s (108 k-points) and 1.7 min (320 k-points, light settings) on 4 vCPUs (AMD EPYC).", "r²SCAN relaxation (12 atoms, 245 k-points, spin-polarised, 5 steps): 19 s on 16 vCPUs (AMD EPYC).", "r²SCAN single point, 3 runs (12 atoms, light settings): from 18 s (320 k-points) to 33 s (338 k-points, spin-polarised) on 4 vCPUs (AMD EPYC), summing to 84 s.", "r²SCAN single point, 9 runs (spin-polarised): from 14 s (12 atoms, 392 k-points, light settings) to 2.5 min (48 atoms, 128 k-points, light settings) on 16 vCPUs (AMD EPYC), summing to 7.2 min.", "r²SCAN single point with band energies (12 atoms, 784 k-points, bands at 165 k-points, spin-polarised): 29 s on 16 vCPUs (AMD EPYC).", "r²SCAN single point with density of states (12 atoms, 128 k-points, 1,024-point k-mesh for the density of states, spin-polarised): 19 s on 16 vCPUs (AMD EPYC).", "r²SCAN+SOC single point with density of states (12 atoms, 128 k-points, 1,024-point k-mesh for the density of states): 41 s on 16 vCPUs (AMD EPYC).", "Together these used 2.7 vCPU-hours."]}}